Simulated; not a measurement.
{"formula": "NiPdGe", "space_group": "P4/nmm", "property": "Seebeck coefficient against doping and temperature", "of": {"carriers": "electrons"}, "method": {"name": "Boltzmann equation at a constant relaxation time, on r²SCAN's bands with spin–orbit coupling", "program": "The DFT code and BoltzTraP2 26.3.1", "known_error": "In our tests on six undoped semimetals at 300 K, it had the wrong sign in four, and missed the measured coefficients by 9 to 177 μV/K. In later tests with the DFT code on ScAs and WSi₂, whose bands overlap by over 1 eV, it had the right signs, and missed their small coefficients by up to 7 μV/K. Our only test on a doped crystal whose bands overlap by over 0.1 eV in r²SCAN was Cu₃SbSe₄, which is really a semiconductor, and there it missed measured coefficients by up to 340 μV/K."}, "notes": ["Each mass is that of one parabolic band with as many electrons and the same conductivity or Seebeck coefficient. Those are of the electrons alone, and count the undoped crystal's own among them.", "The values without an axis are for grains of all orientations side by side.", "While one sign of carrier conducts, the coefficient depends on how the relaxation time changes with energy, and not on its length. The second set of values has scattering in proportion to the density of states, which in doped crystals missed measurements by more, nearly always falling short, and sometimes had the wrong sign. Among undoped semimetals it had the measured sign in CoSi, NbP, NbAs, TaAs and ScAs, but on r²SCAN's bands not in Fe₂VAl.", "Doping only moves the Fermi level in the static crystal's bands, which is crude at 10²¹ per cm³. Phonon drag and polarons are left out, and whether the crystal can be so doped or so heated isn't calculated."], "caution": "Some of these results are doubtful; see the notes after them.", "values": {"seebeck_coefficient_microvolt_per_K": null}, "structure": {"origin_choice": 2, "cell": {"a": 3.609, "c": 6.214}, "sites": [["Ni", "2a", 0.75, 0.25, 0], ["Pd", "2c", 0.25, 0.25, 0.3604], ["Ge", "2c", 0.25, 0.25, 0.7561]], "relaxed_in": "r²SCAN", "starting_structure": "a calculated one from the Materials Project"}, "ground_state": {"method": "r²SCAN", "program": "dft", "energy_above_hull_meV_per_atom": 0, "magnetic_order": "none"}, "notes_on_the_results": {"notes": ["The interpolation misses further points by about 12 meV, which is more than our check allows. So the figures are only a guide, and aren't counted as this crystal's values.", "The undoped crystal's own electrons and holes change the coefficient by 10 μV/K or more up to 10²¹ per cm³ at 300 K, up to 10²¹ at 600 K and up to 10²¹ at 900 K, and the second set's often at heavier doping and lower temperature too. Those values hang on the overlap, and on giving electrons and holes the same relaxation time.", "The bands have an overlap of 1.71 eV, against an overlap of 1.87 eV without spin–orbit coupling. A narrow gap or an overlap can change much with the method, and these results with it.", "Within 0.3 eV of their bottom, the conduction bands have minima at Γ (one valley) and at a point near k = (0.36, 0.36, 0.05) (4 valleys, 0.10 eV higher). Here k is in the reciprocal axes of the conventional cell. Valleys with a barrier of under 15 meV between them count as one.", "BoltzTraP2 interpolated the bands from 829 k-points that symmetry leaves distinct, and misses further points in and around the overlap by about 12 meV.", "If the real crystal has a gap, even HSE06 may leave it too narrow or closed, since the structure was relaxed without one, which can move the bonds that set it.", "The undoped values hang on the overlap, and the coefficient above all on the assumption that electrons and holes have the same relaxation time.", "The highest power factor is sought among the dopings of 10¹⁷ to 10²¹ per cm³ that give the coefficient the carriers' own sign, and leave the Fermi level within 0.5 eV of the overlap. At 300, 600 and 900 K it is still rising at one of those limits. At 300, 600 and 900 K its coefficient is under 100 μV/K in size, so the carriers' own conduction of heat would leave a poor thermoelectric.", "The remaining notes are on the crystal's structure and ground state.", "Learned potentials relaxed some other structures of this formula and put them higher, and DFT didn't calculate them, so one may still be lower."]}, "run_times": {"this_property": ["r²SCAN+SOC single point with band energies, 4 runs (6 atoms, 640 k-points): from 14 s (bands at 60 k-points) to 26 s (bands at 277 k-points) on 16 vCPUs (AMD EPYC), summing to 83 s.", "BoltzTraP2, band interpolation and Boltzmann transport (6 atoms, 9 bands, 829 irreducible k-points): 44 s on 4 vCPUs (Intel Xeon).", "BoltzTraP2, band interpolation and search for valleys (6 atoms, 9 bands, 829 irreducible k-points): 37 s on 4 vCPUs (Intel Xeon).", "Together these used 28 vCPU-minutes."]}}